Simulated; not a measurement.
{"formula": "Np2I8Br", "space_group": "P1", "property": "orbital make-up of the electronic states", "method": {"name": "r²SCAN+rVV10, with Löwdin's projections of the states", "program": "our DFT code", "known_error": "In our tests on 61 crystals, our DFT code and VASP agreed within 0.05 eV on a centre and 1 point on a share nine times in ten, but another choice of orbitals often changes a share by 10 to 60% of itself, and typically moves a centre by 0.1 eV, or by 0.3 for an early metal's d and 0.7 for a metal's p."}, "notes": ["Our DFT code projects the states on free atoms' orbitals, made orthogonal by Löwdin's method, and our own script averages over energy, so counts and shares are approximate.", "A shell's centre is the mean energy of the middle 80% of its filled states, over all its element's atoms, and its marks are the means around their 10% and 90% points. Its count includes its share of the bonds, so a formally empty shell has one too.", "Energies are from the valence-band top, and states are counted down to −12 eV, or −17 for Np 6d, I 5p and Br 4p. A shell may have gaps between its marks, so its centre is a mean and needn't be a level. Weight in a distant band can pull a mark far out, and the centre too.", "In reality the 5f states of Np are much changed by spin–orbit coupling and by correlation, which are left out, so their figures are only a rough guide.", "The shares of the highest filled and the lowest empty state are means over any states that are degenerate with them. Those within 0.3 eV can differ, since a flatter band nearby can outweigh that state.", "The rest of the states lies in shells that aren't named, such as most elements' outer s, or in no orbital, as between the atoms. Most metals' empty p shells aren't projected on, so their neighbours' counts and shares take in part of that weight.", "The d shell of Np is wide enough to take in part of the neighbours' states, so its weight in the filled states can be too high.", "These states are calculated without spin–orbit coupling, which would split Br 4p and I 5p.", "The remaining notes are on the crystal's structure and ground state.", "A partly filled 5f shell has several states in r²SCAN, and a calculation can end in one that is up to 0.1 eV per atom above the lowest, with another gap and another ranking of the magnetic orders. An order of the 5f electrons can distort a crystal far more here than it really does: in our tests it strained a cubic one by 3.5%.", "The ground state's moments on neptunium are the spins alone, without the orbital moments that spin–orbit coupling brings. The real moments on neptunium, and their order, may be quite different, or they may vanish.", "r²SCAN puts the filled 5f levels of neptunium too high and the empty ones too low, so the real gap may be much wider than r²SCAN's, as it was by 1.5 to 2 eV in our tests of three dioxides.", "r²SCAN+rVV10 can choose the wrong magnetic order, or give one to a crystal that really has none."], "values": {"filled_shells": {"Np 6d": {"electrons_per_atom": 2.3, "centre_eV": null, "lower_mark_eV": null, "upper_mark_eV": -1.2}, "Np 5f": {"electrons_per_atom": 4.0, "centre_eV": -1.23, "lower_mark_eV": -2.1, "upper_mark_eV": -0.6}, "I 5p": {"electrons_per_atom": 5.1, "centre_eV": -1.81, "lower_mark_eV": -3.3, "upper_mark_eV": -0.5}, "Br 4p": {"electrons_per_atom": 5.3, "centre_eV": -2.76, "lower_mark_eV": -4.2, "upper_mark_eV": -0.9}}, "shares_within_0.3_eV_of_the_valence_band_top_percent": {"I 5p": 85, "Np 5f": 9, "Br 4p": 3, "Np 6d": 2, "the rest": 1}, "shares_within_0.3_eV_of_the_conduction_band_bottom_percent": {"I 5p": 59, "Np 5f": 35, "Np 6d": 4, "Br 4p": 1, "the rest": 2}, "shares_of_the_highest_filled_state_percent": {"I 5p": 90, "Br 4p": 4, "Np 5f": 3, "Np 6d": 2, "the rest": 1}, "shares_of_the_lowest_empty_state_percent": {"I 5p": 66, "Np 5f": 25, "Np 6d": 7, "the rest": 2}, "other_spins_edge_below_the_valence_band_top_eV": 0.22, "other_spins_edge_above_the_conduction_band_bottom_eV": 0.36, "top_and_bottom_have_opposite_spins": true}, "structure": {"cell": {"a": 7.099, "b": 8.026, "c": 8.626, "alpha": 69.47, "beta": 78.36, "gamma": 81.31}, "sites": [["Np", "1a", 0, 0, 0], ["Np", "1a", 0.0056, 0.4146, 0.4301], ["I", "1a", 0.1489, 0.3685, 0.7601], ["I", "1a", 0.1947, 0.7602, 0.3241], ["I", "1a", 0.343, 0.8314, 0.8488], ["I", "1a", 0.4268, 0.2475, 0.391], ["I", "1a", 0.5833, 0.1758, 0.0377], ["I", "1a", 0.6596, 0.5808, 0.5814], ["I", "1a", 0.8017, 0.6642, 0.1058], ["I", "1a", 0.8574, 0.0478, 0.6682], ["Br", "1a", 0.0065, 0.214, 0.2115]], "relaxed_in": "r²SCAN+rVV10", "starting_structure": "a calculated one from the Alexandria database"}, "ground_state": {"method": "r²SCAN+rVV10", "program": "our DFT code", "energy_above_hull_meV_per_atom": 111, "magnetic_order": "ferrimagnetic"}, "notes_on_the_results": {"notes": ["Part of Np 6d lies far down, among the s bands, which pull its lower mark down to −12.0 eV, and can pull its centre too, which comes out at −3.72 eV, so neither is given as a value.", "The remaining notes are on the crystal's structure and ground state.", "The crystal's relaxation began in space group C2/m with 11 atoms in the primitive cell, and didn't keep that symmetry."]}, "run_times": {"this_property": ["Our DFT code, r²SCAN+rVV10 single point with density of states, with its SCF unconverged (22 atoms, 36 k-points, 252-point k-mesh for the density of states, spin-polarised): 18 min on 16 vCPUs (Intel Xeon).", "Our DFT code, r²SCAN+rVV10 single point with density of states (22 atoms, 36 k-points, 252-point k-mesh for the density of states, spin-polarised): 28 min on 32 vCPUs (Intel Xeon).", "Together these used 20 vCPU-hours."]}}